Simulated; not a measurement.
{"formula": "LaNiGa2", "space_group": "Cmmm", "property": "shifts of the vibrations at Γ with pressure", "method": {"name": "harmonic modes at Γ, from force constants by perturbation theory in r²SCAN, in cells with 2% less and more volume, with the shape and atoms relaxed", "program": "The DFT code, with our own scripts for the modes and their slopes", "known_error": "In our only test on a metal, Sb, the slope was nearly twice the measured one, while in 14 insulators without moments, half of 62 measured slopes, all under 10 cm⁻¹ per GPa, were met within 0.4."}, "notes": ["A Grüneisen parameter is −d ln ν/d ln V, and a slope is that times the frequency over the bulk modulus, both at zero pressure and 0 K.", "In our tests, two codes' Grüneisen parameters differed by up to 0.15 for lines above 170 cm⁻¹, and mostly by up to 0.4 for those from 90 to 150, and none under 90 was compared. For a line near 90 cm⁻¹ that pressure softens fast, they were −5.9 and −4.4.", "In our tests on 20 non-magnetic metals in r²SCAN, 1.5 times the k-points along each axis changed the highest line's Grüneisen parameter by 3% or less in 18, and by 10 and 14% in the other two.", "The k-points can move a metal's low modes far: in our tests a denser mesh raised one by half in one metal, and made a large imaginary one real in another.", "Wavevectors q are in the reciprocal axes of the conventional cell."], "caution": "Some of these results are doubtful; see the notes after them.", "structure": {"cell": {"a": 4.234, "b": 17.572, "c": 4.246}, "sites": [["La", "4i", 0, 0.3588, 0], ["Ni", "4j", 0, 0.0712, 0.5], ["Ga", "2a", 0, 0, 0], ["Ga", "2c", 0.5, 0, 0.5], ["Ga", "4j", 0, 0.2093, 0.5]], "relaxed_in": "r²SCAN", "starting_structure": "a calculated one from the Materials Project"}, "values": {"highest_mode_slope_cm-1_per_GPa": 4.5, "highest_mode_gruneisen_parameter": 1.68, "least_gruneisen_parameter_of_modes_from_50_cm-1": 1.1, "modes": [{"frequency_cm-1": 75, "symmetry": "B3u", "allowed_in": "infrared", "gruneisen_parameter": 1.3, "slope_cm-1_per_GPa": 1.1, "kinetic_energy_and_motion": "Ni 44%, Ga 34%, La 22%"}, {"frequency_cm-1": 78, "symmetry": "B1u", "allowed_in": "infrared", "gruneisen_parameter": 1.4, "slope_cm-1_per_GPa": 1.2, "kinetic_energy_and_motion": "Ni 43%, Ga 35%, La 22%"}, {"frequency_cm-1": 78, "symmetry": "B3g", "allowed_in": "Raman", "gruneisen_parameter": 1.5, "slope_cm-1_per_GPa": 1.3, "kinetic_energy_and_motion": "La 66%, Ga 34%"}, {"frequency_cm-1": 90, "symmetry": "B1g", "allowed_in": "Raman", "gruneisen_parameter": 1.8, "slope_cm-1_per_GPa": 1.8, "kinetic_energy_and_motion": "La 95%"}, {"frequency_cm-1": 109, "symmetry": "B1u", "allowed_in": "infrared", "gruneisen_parameter": 1.6, "slope_cm-1_per_GPa": 1.9, "kinetic_energy_and_motion": "Ga 95%"}, {"frequency_cm-1": 112, "symmetry": "Ag", "allowed_in": "Raman", "gruneisen_parameter": 1.8, "slope_cm-1_per_GPa": 2.2, "kinetic_energy_and_motion": "La 99%"}, {"frequency_cm-1": 114, "symmetry": "B3u", "allowed_in": "infrared", "gruneisen_parameter": 1.1, "slope_cm-1_per_GPa": 1.4, "kinetic_energy_and_motion": "Ga 99%"}, {"frequency_cm-1": 119, "symmetry": "B2u", "allowed_in": "infrared", "gruneisen_parameter": 1.8, "slope_cm-1_per_GPa": 2.4, "kinetic_energy_and_motion": "La 42%, Ga 37%, Ni 21%"}, {"frequency_cm-1": 123, "symmetry": "B3g", "allowed_in": "Raman", "gruneisen_parameter": 1.5, "slope_cm-1_per_GPa": 2.0, "kinetic_energy_and_motion": "Ga 65%, La 34%"}, {"frequency_cm-1": 131, "symmetry": "B1u", "allowed_in": "infrared", "gruneisen_parameter": 1.5, "slope_cm-1_per_GPa": 2.2, "kinetic_energy_and_motion": "Ga 67%, La 31%"}, {"frequency_cm-1": 137, "symmetry": "B3u", "allowed_in": "infrared", "gruneisen_parameter": 1.4, "slope_cm-1_per_GPa": 2.1, "kinetic_energy_and_motion": "Ga 63%, La 36%"}, {"frequency_cm-1": 145, "symmetry": "B2u", "allowed_in": "infrared", "gruneisen_parameter": 1.7, "slope_cm-1_per_GPa": 2.7, "kinetic_energy_and_motion": "Ga 99%"}, {"frequency_cm-1": 148, "symmetry": "B1g", "allowed_in": "Raman", "gruneisen_parameter": 1.8, "slope_cm-1_per_GPa": 2.9, "kinetic_energy_and_motion": "Ni 99%"}, {"frequency_cm-1": 148, "symmetry": "B3g", "allowed_in": "Raman", "gruneisen_parameter": 2.0, "slope_cm-1_per_GPa": 3.3, "kinetic_energy_and_motion": "Ni 99%"}, {"frequency_cm-1": 155, "symmetry": "B2u", "allowed_in": "infrared", "gruneisen_parameter": 1.6, "slope_cm-1_per_GPa": 2.7, "kinetic_energy_and_motion": "Ga 83%"}, {"frequency_cm-1": 183, "symmetry": "Ag", "allowed_in": "Raman", "gruneisen_parameter": 1.35, "slope_cm-1_per_GPa": 2.7, "kinetic_energy_and_motion": "Ga 77%, Ni 22%"}, {"frequency_cm-1": 213, "symmetry": "B2u", "allowed_in": "infrared", "gruneisen_parameter": 1.99, "slope_cm-1_per_GPa": 4.7, "kinetic_energy_and_motion": "Ni 59%, Ga 40%"}, {"frequency_cm-1": 214, "symmetry": "B1g", "allowed_in": "Raman", "gruneisen_parameter": 1.96, "slope_cm-1_per_GPa": 4.6, "kinetic_energy_and_motion": "Ga 94%"}, {"frequency_cm-1": 238, "symmetry": "B1u", "allowed_in": "infrared", "gruneisen_parameter": 2.03, "slope_cm-1_per_GPa": 5.3, "kinetic_energy_and_motion": "Ga 62%, Ni 37%"}, {"frequency_cm-1": 239, "symmetry": "B3u", "allowed_in": "infrared", "gruneisen_parameter": 1.8, "slope_cm-1_per_GPa": 4.8, "kinetic_energy_and_motion": "Ga 63%, Ni 37%"}, {"frequency_cm-1": 243, "symmetry": "Ag", "allowed_in": "Raman", "gruneisen_parameter": 1.68, "slope_cm-1_per_GPa": 4.5, "kinetic_energy_and_motion": "Ni 78%, Ga 22%"}], "bulk_modulus_GPa": 90, "percent_change_of_axes_for_1_percent_of_volume": {"a": 0.34, "b": 0.27, "c": 0.39}}, "ground_state": {"method": "r²SCAN", "program": "dft", "energy_above_hull_meV_per_atom": 0, "magnetic_order": "none"}, "notes_on_the_results": {"notes": ["If it's really a metal, free electrons largely hide the infrared lines.", "Its harmonic spectrum, by frozen waves, has a mode of 26i cm⁻¹ at q = (1/2, 0, 1/2), so the crystal may distort at 0 K, and all of this is for the undistorted structure."]}, "run_times": {"this_property": ["r²SCAN relaxation in a fixed cell, 8 runs (8 atoms, 540 k-points): from 9 s (2 steps) to 19 s (3 steps) on 16 vCPUs (AMD EPYC), summing to 1.9 min.", "r²SCAN DFPT Γ-point phonons with their ground state, 3 runs (8 atoms, 540 k-points): 13 to 19 min each on 16 vCPUs (AMD EPYC), summing to 47 min.", "Together these used 13 vCPU-hours."]}}